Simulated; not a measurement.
{"formula": "Rb3Pr2SmSe6", "space_group": "C2/m", "property": "relaxed structure and formation energy", "method": {"name": "r²SCAN+rVV10", "program": "our DFT code"}, "notes": ["A learned potential took the relaxation's first steps, and DFT finished it. No distortion of lower symmetry was looked for, except any that an order of spins or orbitals brings, so the crystal may be unstable against one.", "The hull is built from a list of measured and predicted phases of these elements, in the same method. Most of those were relaxed by a learned potential and then loosely by DFT, which in a few left the potential's cell as it was.", "A label such as Rb1 counts that element's sites, in the structure's order.", "The formation energy is relative to bcc Rb, double hcp Pr, rhombohedral Sm and trigonal Se.", "Our list of phases has no other structure of this formula, so none was compared.", "Pr and Sm are calculated as trivalent, with their 4f electrons held in the core, so those moments and levels are left out. Their PAW files are pslibrary's, regenerated with an added f projector that was set by agreement with VASP.", "Holding 4f in the core leaves false steps in formation energy from one lanthanide to the next. The energy above the hull mostly cancels these steps. A frozen 4f shell overstates the lanthanides' contraction. In our r²SCAN tests against measured cells, insulators' volumes were typically 2% too large with Pr or Nd and 1 to 2% too small with Dy to Tm, against 0.5% too large with Y, La or Lu. Sm's empty 4f level may really lie below the conduction band, and narrow the gap.", "The gap in r²SCAN+rVV10 is usually too narrow, unless a real 4f level lies inside it."], "values": {"formation_energy_eV_per_atom": -2.021, "energy_above_hull_meV_per_atom": 1, "band_gap_eV": 2.17, "gap_is_direct": false, "least_direct_gap_eV": 2.54, "density_g_per_cm3": 4.99, "volume_Å3_per_atom": 32.26, "magnetic_order_without_4f_moments": "none", "dimensions_of_bonding": 3, "is_polar": false, "nearest_neighbours_Å": {"Sm–Se": 2.95, "Pr–Se": 3.0, "Rb–Se": 3.42}, "neighbours": {"Rb1": "6 Se (4 at 3.42 and 2 at 3.46 Å) [RbSe₆ octahedron, angles 77 to 103°]", "Rb2": "6 Se (4 at 3.42 and 2 at 3.45 Å) [RbSe₆ octahedron, angles 77 to 102°]", "Pr": "6 Se at 3.00 Å [PrSe₆ octahedron, angles 85 to 94°]", "Sm": "6 Se at 2.95 Å [SmSe₆ octahedron]", "Se1": "1 Sm at 2.95 Å, 2 Pr at 3.00 Å and 3 Rb (2 at 3.42 and 1 at 3.46 Å)", "Se2": "1 Sm at 2.95 Å, 2 Pr at 3.00 Å and 3 Rb (2 at 3.42 and 1 at 3.45 Å)"}, "lowest_mixture_of_other_formulas": [{"formula": "RbPrSe2", "space_group": "R-3m", "share_of_atoms": 0.667, "formation_energy_eV_per_atom": -2.016, "structure_is_from": "the Materials Project"}, {"formula": "RbSmSe2", "space_group": "R-3m", "share_of_atoms": 0.333, "formation_energy_eV_per_atom": -2.035, "structure_is_from": "the Materials Project"}], "energy_above_that_mixture_meV_per_atom": 1}, "structure": {"cell": {"a": 7.516, "b": 13.019, "c": 8.3, "beta": 107.57}, "sites": [["Rb", "2a", 0, 0, 0], ["Rb", "4g", 0, 0.3323, 0], ["Pr", "4h", 0, 0.1665, 0.5], ["Sm", "2d", 0, 0.5, 0.5], ["Se", "4i", 0.2399, 0, 0.7041], ["Se", "8j", 0.232, 0.3359, 0.7037]], "relaxed_in": "r²SCAN+rVV10", "before_relaxation": {"source": "a calculated one from the Alexandria database", "space_group": "C2/m", "cell": {"a": 7.59, "b": 13.146, "c": 8.418, "beta": 107.5}, "sites": [["Rb", "2a", 0, 0, 0], ["Rb", "4g", 0, 0.3325, 0], ["Pr", "4h", 0, 0.1666, 0.5], ["Sm", "2d", 0, 0.5, 0.5], ["Se", "4i", 0.2384, 0, 0.7013], ["Se", "8j", 0.2314, 0.3356, 0.7011]]}}, "notes_on_the_results": {"notes": ["Through its 6 Se, Pr shares edges with 3 Pr and 3 Sm. Through its 6 Se, Sm shares edges with 6 Pr. That count leaves out Rb.", "No moments survive from a start with parallel spins.", "The band gap is indirect, from Γ to the zone-boundary point k = (0, 1, 0). The least direct gap lies at a point near k = (0.5, 0.39, −0.47). Here k is in the reciprocal axes of the conventional cell."], "on_the_method": {"known_error": "On compounds with a large volume per atom in our tests, it missed measured formation enthalpies by 0.06 eV per atom and volumes by 1.7% on average. Its competing phases and elements may have used any of our builds. Put on one zero, their energies agreed within 0.13 meV per atom in nine of ten, but about one magnetic run in fifty ended in another state."}}, "run_times": {"relaxation_and_ground_state": ["The learned potential PET-OMat, first guess at the structure, which DFT may not use (12 atoms): 11 s on 4 vCPUs (AMD EPYC).", "Our DFT code, r²SCAN+rVV10 single point (12 atoms, 3×3×3 k-mesh, spin-polarised): 28 s on 4 vCPUs (Intel Xeon).", "Our DFT code, r²SCAN+rVV10 single point (12 atoms, 100 k-points): 11 s on 16 vCPUs (Intel Xeon).", "Our DFT code, r²SCAN+rVV10 relaxation (12 atoms, 3×3×3 k-mesh, 5 steps): 11 s on 16 vCPUs (Intel Xeon).", "Our DFT code, r²SCAN+rVV10 single point with band energies, 3 runs (12 atoms, 3×3×3 k-mesh): from 8 s (bands at 36 k-points) to 15 s (bands at 68 k-points) on 16 vCPUs (Intel Xeon), summing to 37 s.", "Together these used 18 vCPU-minutes."]}}